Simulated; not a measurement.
{"material": "amorphous SiO₂/largely crystalline HfO₂ with an oxide layer of 75% Ca and 25% Zr", "family": "dipole layers between amorphous silica and largely crystalline hafnia", "design": {"dopant": "Ca", "codopant": "Zr", "share": 25}, "added_cations_1e14_per_cm2": {"Ca": 5.44, "Zr": 1.81}, "method": "Learned potentials made this structure. NEP89 quenched the two films, and PET-MAD relaxed them, and then, with every mass set to 25 u, melted the middle of the stack at 5000 K, held it at 3200 K for 4.5 ps, cooled it to 1400 K in 9 ps and then to 100 K, and relaxed it. r²SCAN at 500 eV (PAW, Γ point, dipole correction) then relaxed it for up to 12 steps, towards 0.12 eV/Å. Atoms tagged 0 stayed where the potentials put them, and those tagged 2 moved as one body. The undoped stacks' and crystalline oxides' values were calculated beforehand in the DFT code, with the same PAW files. A threshold shift is the vacuum step of a blank, which is the same stack with a layer of HfO₂, less this stack's.", "check_against_measurements": "This method missed its check: for six elements, differences between mean shifts were 0.32 V off, where 0.25 was allowed and predicting no change gives 0.44. That supports a large change's direction, and not its size. The other quantities are unchecked. No measured shift was compared for Ca. No measured shift was compared for Zr.", "limits": "There is no silicon channel, gate metal or fixed charge, and the layer was put at the interface by hand. The potentials have no explicit long-range electrostatics. PET-MAD's energies favour large dipoles more than r²SCAN's do, so it probably exaggerates differences between layers. The slab's free faces can set its gap. The melt's height is fixed by an assumed volume for each oxide, which the added thickness mostly repeats.", "note": "This is one small glass. Its step scatters from glass to glass by 0.6 to 1.2 V, depending on the layer, so only the mean of many is a prediction. A state's shares are as the DFT code divides it among the atoms, and another division would give other shares.", "zero_of_the_shifts": "The blank only adds HfO₂ to HfO₂, which should shift nothing, yet its vacuum step lies 0.26 ± 0.05 V from that of the stack with no layer, for an unknown cause. So the zero of these shifts is unsure by about that much, and those from the blank were mostly more negative than the measured ones.", "threshold_shift_of_all_cells_V": {"mean": -0.646, "standard_error": 0.07, "cells": 127, "mean_from_the_stack_with_no_layer": -0.382}, "r2SCAN": {"vacuum_step_hafnia_less_silica_eV": -1.2, "slab_gap_eV": 4.159, "highest_filled_state_shares": {"O": 0.94, "Si": 0.0, "Hf": 0.04, "Ca": 0.02, "Zr": 0.0}, "lowest_empty_state_shares": {"O": 0.39, "Si": 0.0, "Hf": 0.61, "Ca": 0.0, "Zr": 0.0}, "threshold_shift_V": 0.145, "largest_force_left_eV_per_angstrom": 0.073, "dopants": {"Ca": {"effective_coordination_number": 4.95, "oxygen_bond_angstrom": 2.364, "share_of_its_oxygens_on_Si": 0.57, "share_of_its_oxygens_on_Hf": 0.43}, "Zr": {"effective_coordination_number": 5.49, "oxygen_bond_angstrom": 2.087, "share_of_its_oxygens_on_Si": 0.09, "share_of_its_oxygens_on_Hf": 0.82}}, "Si_O_Si_bridges": 44, "oxygens_on_one_Si": 8, "O_O_bonds": 0}, "structure_from_the_learned_potentials": {"cell_angstrom": [10.5, 10.5, 29.0], "elements": "O Si O O O Si Si Si Si O O Si O O Si O O Si O O O Si O O O O O Si Si Si O O O O O Si O Si O Si O O O Si Si O O O Si Si O O Si O Si O O O O O O Si O O Si O O O O O O Si Hf O O Hf O Hf O Hf O O Hf O Hf O O O O O Hf Hf Hf O O Hf O O O Hf O Hf O Hf O O O O Hf Hf Hf Hf O Hf O O O Hf O O O O O Hf O Hf O O O O Hf O O O O Hf O O O O O Hf O O Ca O O Ca O Zr O O O O Zr Ca O O Ca O Ca Ca", "tags": "000101101000011110101101111000110100010111000001100111101000011001010111222211211122221111112221221122221111221112222112212122111112211121222211111111111111111111", "positions_angstrom": [[9.705, 2.914, 5.444], [5.353, 4.503, 6.855], [2.316, 9.972, 5.969], [6.308, 3.682, 10.718], [0.91, 6.389, 7.784], [9.058, 6.157, 12.343], [5.226, 10.427, 11.885], [0.956, 6.766, 6.185], [0.834, 7.686, 11.616], [6.154, 0.969, 8.05], [7.594, 1.298, 5.882], [10.492, 2.656, 8.594], [0.578, 3.699, 7.499], [7.83, 8.809, 10.192], [5.058, 2.675, 11.069], [1.507, 7.166, 10.243], [1.785, 10.177, 10.562], [9.18, 1.547, 6.22], [5.251, 10.07, 10.283], [6.654, 5.392, 6.475], [1.928, 2.462, 11.272], [2.096, 10.091, 12.151], [1.204, 1.643, 8.972], [3.63, 0.078, 12.392], [8.399, 0.115, 12.174], [5.787, 1.504, 11.947], [8.842, 4.606, 12.657], [7.882, 5.614, 7.481], [3.874, 9.891, 6.505], [2.011, 6.292, 8.97], [0.162, 6.611, 12.628], [6.357, 6.36, 10.06], [5.508, 2.968, 6.338], [2.061, 10.394, 15.666], [10.183, 0.298, 5.871], [0.75, 9.684, 6.434], [4.953, 0.424, 5.803], [7.749, 7.243, 9.794], [9.308, 1.839, 7.819], [2.594, 3.304, 12.554], [10.143, 8.737, 11.382], [4.11, 3.574, 11.981], [0.666, 5.363, 5.362], [6.073, 1.426, 6.485], [3.725, 6.947, 6.668], [9.153, 5.271, 6.636], [5.13, 4.514, 8.476], [2.101, 4.76, 9.539], [1.299, 3.872, 10.661], [10.303, 4.247, 6.177], [4.221, 5.457, 6.21], [10.317, 3.495, 10.008], [0.778, 0.137, 9.388], [10.267, 9.248, 14.928], [6.322, 4.809, 9.552], [3.804, 10.355, 8.069], [10.28, 1.439, 15.228], [2.442, 7.147, 5.732], [4.506, 8.368, 6.43], [0.769, 9.697, 8.067], [0.193, 8.203, 5.968], [8.957, 9.756, 10.962], [9.739, 0.236, 9.914], [7.91, 7.113, 8.131], [4.909, 0.551, 9.019], [1.975, 8.472, 12.492], [7.689, 4.542, 8.702], [4.44, 1.953, 9.75], [3.37, 6.848, 8.264], [5.855, 9.552, 13.024], [8.842, 6.47, 10.722], [0.651, 0.087, 14.798], [0.933, 6.423, 23.199], [0.925, 2.421, 21.631], [0.933, 4.946, 21.815], [4.431, 1.169, 23.212], [9.69, 0.918, 19.906], [9.781, 10.052, 18.412], [2.683, 5.272, 23.632], [1.033, 2.138, 19.472], [6.209, 5.648, 16.263], [0.537, 5.96, 18.56], [6.18, 3.832, 22.105], [6.183, 0.021, 23.638], [0.929, 1.166, 23.211], [7.929, 10.2, 21.817], [4.5, 0.381, 16.992], [2.649, 3.526, 19.992], [6.047, 8.716, 16.024], [6.116, 6.331, 19.642], [6.173, 4.899, 18.166], [4.518, 2.28, 19.479], [7.932, 6.422, 23.202], [4.428, 7.67, 21.624], [0.931, 10.201, 21.81], [9.651, 4.62, 18.062], [2.68, 2.463, 23.586], [7.926, 2.422, 21.626], [0.823, 0.796, 17.939], [8.499, 2.171, 15.94], [6.184, 7.712, 23.579], [7.93, 1.171, 23.21], [4.432, 10.197, 21.823], [2.681, 3.83, 22.11], [9.636, 3.516, 19.818], [9.554, 4.132, 16.106], [2.897, 1.079, 19.262], [2.19, 5.494, 16.359], [6.181, 9.084, 22.107], [9.68, 9.087, 22.096], [6.481, 10.316, 17.267], [2.607, 4.942, 18.221], [6.162, 1.09, 19.078], [4.432, 6.417, 23.207], [2.675, 7.715, 23.577], [9.674, 2.466, 23.588], [7.927, 7.672, 21.617], [1.116, 7.608, 19.532], [7.581, 2.938, 14.459], [9.682, 5.277, 23.629], [4.43, 4.946, 21.816], [6.265, 3.54, 19.971], [9.682, 7.717, 23.567], [4.382, 7.542, 19.517], [4.428, 2.418, 21.626], [2.68, 9.083, 22.102], [8.212, 5.985, 18.377], [7.208, 0.564, 15.609], [4.397, 6.072, 17.975], [8.408, 0.963, 17.748], [7.709, 7.637, 19.504], [9.682, 0.022, 23.627], [6.181, 5.271, 23.63], [9.694, 8.56, 19.938], [0.93, 8.781, 17.907], [7.919, 2.127, 19.464], [2.676, 0.02, 23.63], [6.087, 8.823, 19.955], [7.931, 4.949, 21.814], [0.933, 7.671, 21.613], [6.178, 2.463, 23.581], [9.679, 3.834, 22.111], [4.428, 3.612, 18.024], [2.701, 8.905, 19.982], [1.393, 7.437, 14.995], [1.143, 0.33, 13.219], [1.058, 3.461, 17.934], [1.22, 3.465, 15.597], [3.925, 8.472, 17.759], [2.686, 10.187, 17.706], [2.555, 2.845, 14.035], [7.742, 3.384, 17.787], [8.182, 7.018, 13.396], [1.629, 4.612, 12.107], [4.77, 7.207, 16.236], [7.88, 9.231, 14.073], [3.547, 7.859, 14.913], [7.983, 8.975, 18.012], [8.08, 2.482, 12.352], [2.714, 6.337, 19.748], [4.31, 10.049, 14.744], [7.828, 5.133, 14.729]]}, "structure_after_r2SCAN": {"cell_angstrom": [10.5, 10.5, 29.0], "elements": "O Si O O O Si Si Si Si O O Si O O Si O O Si O O O Si O O O O O Si Si Si O O O O O Si O Si O Si O O O Si Si O O O Si Si O O Si O Si O O O O O O Si O O Si O O O O O O Si Hf O O Hf O Hf O Hf O O Hf O Hf O O O O O Hf Hf Hf O O Hf O O O Hf O Hf O Hf O O O O Hf Hf Hf Hf O Hf O O O Hf O O O O O Hf O Hf O O O O Hf O O O O Hf O O O O O Hf O O Ca O O Ca O Zr O O O O Zr Ca O O Ca O Ca Ca", "tags": "000101101000011110101101111000110100010111000001100111101000011001010111222211211122221111112221221122221111221112222112212122111112211121222211111111111111111111", "positions_angstrom": [[9.705, 2.914, 5.444], [5.353, 4.503, 6.855], [2.316, 9.972, 5.969], [6.333, 3.624, 10.691], [0.91, 6.389, 7.784], [9.096, 6.032, 12.253], [5.201, 10.362, 11.838], [0.956, 6.766, 6.185], [0.838, 7.649, 11.604], [6.154, 0.969, 8.05], [7.594, 1.298, 5.882], [10.492, 2.656, 8.594], [0.578, 3.699, 7.499], [7.836, 8.768, 10.178], [5.085, 2.627, 11.074], [1.512, 7.164, 10.228], [1.809, 10.146, 10.504], [9.18, 1.547, 6.22], [5.245, 10.028, 10.236], [6.654, 5.392, 6.475], [2.008, 2.432, 11.199], [2.087, 10.048, 12.09], [1.204, 1.643, 8.972], [3.612, 0.048, 12.352], [8.369, 0.021, 12.155], [5.799, 1.422, 11.906], [8.951, 4.463, 12.51], [7.882, 5.614, 7.481], [3.874, 9.891, 6.505], [2.011, 6.292, 8.97], [0.164, 6.549, 12.584], [6.376, 6.324, 10.088], [5.508, 2.968, 6.338], [1.947, 10.01, 15.47], [10.183, 0.298, 5.871], [0.75, 9.684, 6.434], [4.953, 0.424, 5.803], [7.762, 7.203, 9.787], [9.308, 1.839, 7.819], [2.644, 3.218, 12.526], [10.148, 8.69, 11.35], [4.165, 3.543, 12.0], [0.666, 5.363, 5.362], [6.073, 1.426, 6.485], [3.725, 6.947, 6.668], [9.153, 5.271, 6.636], [5.13, 4.514, 8.476], [2.102, 4.762, 9.551], [1.328, 3.843, 10.662], [10.303, 4.247, 6.177], [4.221, 5.457, 6.21], [10.332, 3.473, 10.02], [0.778, 0.137, 9.378], [10.106, 9.054, 14.748], [6.323, 4.784, 9.554], [3.804, 10.355, 8.069], [10.171, 1.2, 15.095], [2.442, 7.147, 5.732], [4.506, 8.368, 6.43], [0.769, 9.697, 8.067], [0.193, 8.203, 5.968], [8.965, 9.702, 10.94], [9.743, 0.233, 9.932], [7.91, 7.113, 8.131], [4.909, 0.551, 9.019], [1.985, 8.443, 12.447], [7.689, 4.542, 8.702], [4.437, 1.943, 9.751], [3.37, 6.848, 8.264], [5.79, 9.385, 12.904], [8.89, 6.408, 10.648], [0.539, -0.139, 14.647], [0.784, 6.005, 22.888], [0.776, 2.003, 21.32], [0.784, 4.528, 21.504], [4.282, 0.751, 22.9], [9.542, 0.498, 19.636], [9.644, 9.654, 18.117], [2.534, 4.855, 23.32], [0.887, 1.753, 19.182], [6.088, 5.268, 15.999], [0.382, 5.543, 18.328], [6.032, 3.414, 21.794], [6.034, -0.397, 23.326], [0.78, 0.748, 22.899], [7.78, 9.782, 21.505], [4.35, 0.03, 16.932], [2.499, 3.137, 19.683], [5.873, 8.375, 15.829], [5.973, 5.934, 19.359], [6.021, 4.494, 17.89], [4.386, 1.834, 19.152], [7.783, 6.004, 22.89], [4.279, 7.252, 21.312], [0.782, 9.783, 21.498], [9.504, 4.239, 17.797], [2.531, 2.045, 23.274], [7.777, 2.005, 21.314], [0.707, 0.372, 17.7], [8.31, 1.874, 15.69], [6.035, 7.294, 23.268], [7.782, 0.753, 22.898], [4.283, 9.779, 21.511], [2.532, 3.413, 21.798], [9.488, 3.11, 19.535], [9.377, 3.857, 15.846], [2.724, 0.681, 19.094], [2.026, 5.204, 16.142], [6.032, 8.666, 21.796], [9.531, 8.669, 21.784], [6.358, 9.95, 17.075], [2.475, 4.542, 17.953], [6.072, 0.67, 18.872], [4.283, 5.999, 22.895], [2.526, 7.297, 23.265], [9.525, 2.049, 23.276], [7.778, 7.254, 21.305], [0.963, 7.201, 19.227], [7.523, 2.67, 14.159], [9.533, 4.859, 23.318], [4.282, 4.528, 21.505], [6.113, 3.136, 19.662], [9.533, 7.3, 23.255], [4.243, 7.129, 19.206], [4.279, 2.001, 21.315], [2.531, 8.665, 21.79], [8.065, 5.587, 18.115], [6.952, 0.308, 15.413], [4.266, 5.648, 17.698], [8.3, 0.574, 17.471], [7.569, 7.238, 19.201], [9.534, -0.395, 23.316], [6.032, 4.853, 23.318], [9.553, 8.156, 19.632], [0.769, 8.334, 17.566], [7.805, 1.722, 19.188], [2.528, -0.398, 23.319], [5.932, 8.424, 19.616], [7.782, 4.532, 21.502], [0.784, 7.254, 21.301], [6.029, 2.045, 23.269], [9.53, 3.416, 21.799], [4.286, 3.187, 17.72], [2.543, 8.524, 19.644], [1.275, 7.289, 15.019], [1.051, 0.249, 13.105], [0.9, 3.063, 17.621], [1.023, 3.266, 15.29], [3.714, 8.027, 17.441], [2.542, 9.779, 17.555], [2.586, 2.636, 13.96], [7.596, 2.979, 17.49], [8.131, 6.818, 13.275], [1.646, 4.52, 12.144], [4.633, 6.806, 15.954], [7.786, 9.011, 13.929], [3.447, 7.49, 14.638], [7.862, 8.577, 17.709], [8.179, 2.35, 12.101], [2.572, 5.947, 19.457], [4.223, 9.71, 14.617], [7.717, 4.869, 14.488]]}, "run_times": ["melt and quench of 2 cells with the learned potential PET-MAD, 64 runs (162 atoms): 1,955 to 5,903 s each on 4 vCPUs (AMD EPYC, Intel Xeon).", "r²SCAN relaxation, 127 runs (162 atoms): 81 to 926 s each on 16 vCPUs (AMD EPYC, Intel Xeon).", "HSE06 single point, 4 runs (162 atoms): 489 to 983 s each on 16 vCPUs (AMD EPYC, Intel Xeon)."]}